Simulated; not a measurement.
{"what": "One He atom of 15 eV hits bare W(100), along the normal, as an ion from a plasma would", "aimed_at": "point 25 of an evenly scattered sequence", "series": "Other records change one of the energy, the projectile, the angle, the aim and the surface.", "method": "Born–Oppenheimer dynamics on r²SCAN forces from plane-wave PAW DFT in VASP, at a cutoff of 400 eV, with the PAW files W_sv_GW and He_GW, one k-point off Γ, Gaussian smearing of 0.2 eV and no dipole correction. Our script moved the atoms by velocity Verlet, with a varying time step. The slab was relaxed in r²SCAN, to forces of 0.04 eV/Å, and starts at rest, with no thermal or zero-point motion. The He arrives as a neutral atom with 15 eV far from the surface, and stands for an ion that has been neutralised on its way in. The atoms at the slab's back are on weak springs, with friction and a mass of at least 16 daltons, so that they take up the shock as a deep solid would. Atoms over 3.6 Å to the side of the first contact have a weaker friction, which takes up what would have spread sideways, unless the projectile has touched them or they're off their sites. Spin-polarised states are tried as atoms come loose, but only for H and for those with two or more unpaired electrons when free, and not always for fast ones, which can be taken out from 1 Å beyond a bond's length. If a trial's state is lower, and the atom or group that gains the moment is loose, that gets the difference back as motion, having been pulled back by too high a state. Otherwise the difference is lost. Whatever comes clear of the slab is taken out of the cell, and its energy is corrected for the rest of its way by calculating it and the slab apart. The run ends 60 fs after the last atom had 1 eV or was on its way out, or at a limit of time or steps. It goes on for up to 510 fs after the hardest collision while a halogen, or a projectile heavier than He, is driven in and most of the energy is potential, since it may then rebound. If a bond has changed, an atom other than H is over 2 Å from its place, or the slab has gained or lost an atom, it's then relaxed with its back held, which is a sudden quench.", "surface": "The slab was cut from the bulk crystal, with 7 atomic layers. The lowest 2 are held at the bulk's places. The cell is narrower than the usual one, in which the electrons converged too slowly. That should matter little, since He of this energy hardly moves W. For this impact it was thickened by 1.6 Å of its crystal. The cell is W₆₄, over 80 Å², and 11.1 Å thick. Here only 8 atoms count as its back, and the rest are free. In r²SCAN its top layer relaxed into the c(2×2) zigzag, with its atoms 0.28 Å to either side of their ideal places.", "known_errors": "This is one trajectory, and no yield or mean. The first collision changes smoothly with the aim and the energy, but what leaves and what damage stays can change wholly with a shift of a few tenths of an Å, as a real surface's vibrations would bring. The surface is undamaged, where one under a plasma is soon disordered. The electrons stay in their ground state, so an ion's neutralisation energy and any heating of the electrons are left out. Along the part of its path that lies no more than 1 Å outside the slab, Lindhard and Scharff's formula puts the projectile's loss to them at 1.2 eV (8% of its energy), which is only a rough guide for so slow an atom. The usual cells' sizes and frictions were tested with the learned potential NEP89 and a ZBL repulsion, on 780 impacts of Ar at 25 to 75 eV on 13 surfaces, against cells of about 800 to 1,500 atoms, which for the amorphous ones were wider but no deeper. The projectile's fate was the same in 97%, and the energy that it kept differed by a mean 0.4% of the impact's. Where either cell lost an atom off its top, both lost as many in about 70%. The counts of broken bonds differed by 28% of their mean. In r²SCAN this method passed our check against measured scattering and trapping of noble gases on Pt and W, which doesn't test damage or sputtering. For Xe of 4 to 14 eV on Pt(111), the 89 of 96 trajectories that left at the measured angles lost a mean 47% of their energy, against 53% measured at 800 K (Rettner, Barker and Bethune, Phys. Rev. Lett. 67, 2183 (1991), read off a later replot). Their mean error was 11% of the loss, and 34% of its larger changes, of which 94% had the right sign. That met the mark that we had set beforehand. Of He atoms of 8, 15 and 25 eV on W(100), in a narrower cell of 64 atoms with the c(2×2) reconstruction, 0 of 32, 4 of 32, 9 of 32 weren't reflected, which a thin slab and a short run overstate, against 1%, 6%, 20% measured (van Gorkum and Kornelsen, Radiat. Eff. 52, 25 (1980)). That met the mark that we had set beforehand.", "depths": "Depths count down from the host's top, which is the highest atom of its own elements in the slab at rest, outside any loose molecule, and are negative above that. Bonds are judged by distance.", "first_atoms_near_the_line_of_flight_in_r²SCAN": [{"atom": "W", "depth_Å": 0.0, "off_the_line_by_Å": 1.18, "bonded_to": "9 W", "its_shortest_bond_Å": 2.49, "Bader_charge_e": -0.11}, {"atom": "W", "depth_Å": 0.0, "off_the_line_by_Å": 1.79, "bonded_to": "9 W", "its_shortest_bond_Å": 2.49, "Bader_charge_e": -0.11}, {"atom": "W", "depth_Å": 1.5, "off_the_line_by_Å": 1.14, "bonded_to": "13 W", "its_shortest_bond_Å": 2.49, "Bader_charge_e": 0.07}, {"atom": "W", "depth_Å": 3.1, "off_the_line_by_Å": 1.4, "bonded_to": "14 W", "its_shortest_bond_Å": 2.72, "Bader_charge_e": 0.02}], "outcome_in_r²SCAN": "The He is reflected, and keeps 13.61 eV (90.7% of its energy). Nothing else leaves within 114 fs. No bond is left broken or new.", "the_trajectory_in_r²SCAN": {"fs": 114, "steps": 103, "the_projectile's_greatest_depth_Å": 0.51, "its_closest_approaches_Å": {"W": 1.33}, "what_came_clear": [{"what": "He", "through": "the top", "clear_after_fs": 50, "kinetic_energy_far_away_eV": 13.61, "degrees_from_the_normal": 26, "turned_by_degrees": 154, "cost_of_the_rest_of_its_way_when_taken_out_eV": -0.01}], "greatest_kinetic_energy_of_one_of_the_slab's_atoms_eV": {"W": {"in_the_trajectory": 0.45, "from_a_head-on_collision_of_two_free_atoms": 1.25}}, "where_the_energy_is_at_the_end_eV": {"the_motion_of_all_that_left": 13.61, "the_motion_of_all_that_stayed": 0.59, "potential_energy": 0.68, "taken_up_by_friction": 0.05, "lost_by_the_total's_error": 0.07}, "some_steps": {"columns": ["fs", "the projectile's depth, Å", "its kinetic energy, eV", "its nearest atom, Å", "the slab's kinetic energy, eV", "the potential energy, eV"], "rows": [[0.5, -3.27, 14.95, "W 3.48", 0.0, 0.05], [2.9, -2.62, 14.82, "W 2.88", 0.0, 0.18], [5.3, -1.97, 14.49, "W 2.30", 0.0, 0.5], [7.8, -1.32, 13.54, "W 1.77", 0.0, 1.46], [10.5, -0.68, 9.57, "W 1.38", 0.02, 5.43], [11.1, -0.56, 8.63, "W 1.35", 0.04, 6.38], [13.7, -0.12, 8.25, "W 1.49", 0.18, 6.56], [17.1, 0.33, 6.29, "W 1.44", 0.34, 8.37], [27.6, 0.23, 8.72, "W 1.66", 0.99, 5.29], [36.9, -0.85, 10.3, "W 1.48", 0.99, 3.72], [42.3, -1.99, 13.28, "W 2.14", 0.9, 0.8], [49.9, -3.74, 13.6, "W 3.85", 0.71, 0.62], [95.6, null, null, null, 0.44, 0.85]]}}, "the_hardest_collision": {"about": "The step with the greatest force on the projectile, before anything had left. Its potential energy counts from the slab at rest and the projectile far away, and is a single point in each method on r²SCAN's structures. ", "fs": 11.1, "depth_Å": -0.56, "nearest_atom": "W", "distance_Å": 1.35, "r²SCAN_force_eV_per_Å": 18.6, "the_projectile's_kinetic_energy_eV": 8.63, "potential_energy_eV": {"r²SCAN": 6.38, "r²SCAN+rVV10": 6.33, "PBEsol": 5.97, "RPBE": 6.75}, "the_methods'_spread": "0.78 eV, which is 5% of the impact's energy"}, "starting_structure": {"about": "36 atoms at and beneath the first contact, relaxed in r²SCAN. All places are in Cartesian Å, with x and y from the aim, and z from the host's top. The line of flight crosses x = y = 0 at z = 2.00.", "cell": [[0.0, 8.942, 0.0], [-8.942, -4.471, 0.0], [0.0, 0.0, 25.1]], "atoms": ["W -0.60 -1.02 0.00", "W 1.66 0.66 0.00", "W -2.81 0.66 0.00", "W -0.59 3.46 0.00", "W 3.87 -1.01 0.00", "W 1.67 -3.81 0.00", "W -2.81 -3.81 0.00", "W -5.07 -1.01 0.00", "W -0.58 0.98 -1.50", "W 1.66 -1.33 -1.50", "W -2.82 -1.33 -1.50", "W -0.58 -3.49 -1.50", "W 1.66 3.14 -1.50", "W 3.89 0.98 -1.50", "W -2.82 3.14 -1.50", "W -5.05 0.98 -1.50", "W -0.58 -1.28 -3.10", "W 1.66 0.93 -3.10", "W -2.81 0.93 -3.10", "W -0.58 3.19 -3.10", "W 1.66 -3.54 -3.10", "W 3.89 -1.27 -3.10", "W -2.81 -3.54 -3.10", "W 3.89 3.20 -3.10", "W -0.58 0.95 -4.66", "W 1.66 -1.29 -4.66", "W -2.81 -1.29 -4.66", "W -0.58 -3.52 -4.66", "W 1.66 3.18 -4.66", "W 3.89 0.95 -4.66", "W -2.81 3.18 -4.66", "W -5.05 0.95 -4.66", "W -0.57 -1.28 -6.27", "W 1.66 0.95 -6.27", "W -2.81 0.95 -6.27", "W -0.57 3.19 -6.27"]}, "run_times": ["r²SCAN relaxation in VASP, 3 runs (64 atoms): 2,251 to 3,655 s each on 32 vCPUs (AMD EPYC).", "single points of a free atom or molecule in VASP, in several spin states (r²SCAN) (1 atoms): 33 s on 16 vCPUs (AMD EPYC).", "a leg of a r²SCAN trajectory in VASP (65 atoms): 9,236 s on 32 vCPUs (AMD EPYC).", "single points in VASP (r²SCAN, r²SCAN+rVV10, PBEsol, RPBE), 2 runs (64 to 65 atoms): 1,292 to 1,454 s each on 32 vCPUs (AMD EPYC, Intel Xeon).", "single points of a free atom or molecule in VASP, in several spin states (r²SCAN, r²SCAN+rVV10, PBEsol, RPBE) (1 atoms): 79 s on 16 vCPUs (AMD EPYC).", "r²SCAN single point in VASP, with Bader's charges by critic2 (64 atoms): 726 s on 32 vCPUs (Intel Xeon)."]}